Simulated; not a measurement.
{"formula": "Na3NdSm2S6", "space_group": "C2/m", "property": "electric field gradients and quadrupole couplings", "method": {"name": "r²SCAN", "program": "our DFT code", "known_error": "In our tests on 74 crystals, 83 quadrupole couplings of various elements lay typically 10% from the measured ones, and within 25% four times in five, though small ones can be far off."}, "notes": ["The gradients are for atoms at rest. Vzz is the tensor's principal value of largest size. A coupling is the size of eQVzz/h, for the isotope's tabulated quadrupole moment Q (Stone, IAEA, INDC(NDS)-0833, 2021). A site's number counts its element's sites in the structure's order.", "Any hyperfine field from the 4f moments of Nd and Sm is left out.", "The remaining notes are on the crystal's structure and ground state.", "Nd and Sm are calculated as trivalent, with their 4f electrons held in the core, so those moments and levels are left out. Their PAW files are pslibrary's, regenerated with an added f projector that was set by agreement with VASP.", "Sm's empty 4f level may really lie below the conduction band, and narrow the gap.", "The gap in r²SCAN is usually too narrow, unless a real 4f level lies inside it."], "values": {"sites": {"Na1": {"Vzz_1e21_V_per_m2": -0.119, "asymmetry": 0.06, "Vzz_axis": "at 16° to its shortest bond (to S)", "isotope": "23Na", "quadrupole_coupling_size_MHz": 0.3, "highest_NQR_line_MHz": 0.15}, "Na2": {"Vzz_1e21_V_per_m2": -0.071, "asymmetry": 0.67, "Vzz_axis": "at 45° to its shortest bond (to S)", "isotope": "23Na", "quadrupole_coupling_size_MHz": 0.177, "highest_NQR_line_MHz": 0.095}, "Nd": {"Vzz_1e21_V_per_m2": null}, "Sm": {"Vzz_1e21_V_per_m2": null}, "S1": {"Vzz_1e21_V_per_m2": -0.149, "asymmetry": 0.05, "isotope": "33S", "quadrupole_coupling_size_MHz": 0.25, "highest_NQR_line_MHz": 0.125}, "S2": {"Vzz_1e21_V_per_m2": -0.152, "asymmetry": 0.28, "isotope": "33S", "quadrupole_coupling_size_MHz": 0.255, "highest_NQR_line_MHz": 0.129}}}, "structure": {"cell": {"a": 7.073, "b": 12.25, "c": 7.046, "beta": 109.55}, "sites": [["Na", "2a", 0, 0, 0], ["Na", "4g", 0, 0.3333, 0], ["Nd", "2d", 0, 0.5, 0.5], ["Sm", "4h", 0, 0.1667, 0.5], ["S", "4i", 0.2412, 0, 0.7339], ["S", "8j", 0.2462, 0.3316, 0.7334]], "relaxed_in": "r²SCAN", "starting_structure": "a calculated one from the Alexandria database"}, "ground_state": {"method": "r²SCAN", "program": "our DFT code", "energy_above_hull_meV_per_atom": 1, "magnetic_order_without_4f_moments": "none"}, "notes_on_the_results": {"notes": ["In 10²¹ V/m², Vzz comes out as +3.71 (asymmetry 0.05) at Nd and +2.96 (asymmetry 0.03) at Sm. That isn't given as a value, since the 4f electrons are frozen as a round shell, which leaves out their own gradient."]}, "run_times": {"this_property": ["Our DFT code, r²SCAN single point with electric field gradients (12 atoms, 135 k-points): 21 s on 4 vCPUs (Intel Xeon)."]}}